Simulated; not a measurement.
{"formula": "Ti12CuSn3", "space_group": "Pmmm", "property": "magnetic ground state among collinear orders", "method": {"name": "r²SCAN", "program": "dft", "known_error": "On metals with no moment on V to Ni or in an f shell in our tests, it told rightly whether a magnet has a net moment or is an antiferromagnet in 4 of 7, gave moments to 7 of 18 that have no magnetic order, and made weak magnets' moments several times too large. Its competing phases and elements may have used any of our builds. Put on one zero, their energies agreed within 0.13 meV per atom in nine of ten, but about one magnetic run in fifty ended in another state."}, "notes": ["The moments are spins alone, and a site's is that within a sphere whose radius is about 0.4 of its atom's shortest bond.", "A label such as Ti3 counts that element's sites, in the structure's order.", "The values with spin–orbit coupling rest on a further run, with no atom moved and the spins started along c. All the others leave it out.", "r²SCAN can give a metal moments that are too large, or that the real one lacks, and can choose the wrong order."], "caution": "Some of these results are doubtful; see the notes after them.", "values": {"magnetic_order": "antiferromagnetic", "kind_of_order_is_decided_in_this_method": false, "net_moment_μB_per_formula_unit": 0.0, "site_moments_μB": {"Ti3": [0.28, -0.28], "Ti4": [0.79, -0.79], "Ti5": [0.64, -0.64], "Cu": [0.05, -0.05]}, "with_spin_orbit": {"sizes_of_spin_moments_μB": {"Ti": {"from": 0.0, "to": 0.8}}}, "without_it_on_the_same_k_points": {"sizes_of_spin_moments_μB": {"Ti": {"from": 0.0, "to": 0.8}}}, "list_of_orders": [{"order": "the ground state's order (spins opposed in none of the Ti3–Ti3 pairs at 2.43 Å, none of the Ti5–Ti5 pairs at 2.53 Å, all at 2.64 Å, all of the Ti3–Ti4 pairs at 2.65 Å and none of the Ti3–Ti5 pairs at 4.69 Å)", "energy_meV_per_magnetic_atom": -6.6}, {"order": "spins opposed in none of the Ti3–Ti3 pairs at 2.43 Å, none of the Ti1–Ti1 pairs at 2.49 Å, all of the Ti5–Ti5 pairs at 2.53 Å, none at 2.64 Å, all of the Ti3–Ti4 pairs at 2.65 Å and half of the Ti3–Ti5 pairs at 4.69 Å", "energy_meV_per_magnetic_atom": -3.1}, {"order": "spins opposed in none of the Ti1–Ti1 pairs at 2.49 Å, all of the Ti5–Ti5 pairs at 2.53 Å and none at 2.64 Å", "energy_meV_per_magnetic_atom": -3.0}, {"order": "spins opposed in none of the Ti3–Ti3 pairs at 2.43 Å and all of the Ti3–Ti4 pairs at 2.65 Å (0.4 to 0.7 μB on only half of the Ti)", "energy_meV_per_magnetic_atom": 0}, {"order": "spins opposed in all of the Ti3–Ti3 pairs at 2.43 Å, none of the Ti5–Ti5 pairs at 2.53 Å, all at 2.64 Å, all of the Ti3–Ti4 pairs at 2.65 Å and none of the Ti3–Ti5 pairs at 4.69 Å", "energy_meV_per_magnetic_atom": 1.0}]}, "structure": {"cell": {"a": 5.178, "b": 5.197, "c": 10.345}, "sites": [["Ti", "2i", 0.2591, 0, 0], ["Ti", "2j", 0.2485, 0, 0.5], ["Ti", "2r", 0, 0.5, 0.1168], ["Ti", "2r", 0, 0.5, 0.3716], ["Ti", "4v", 0.5, 0.2567, 0.2388], ["Cu", "1f", 0.5, 0.5, 0], ["Sn", "1h", 0.5, 0.5, 0.5], ["Sn", "2q", 0, 0, 0.2499]], "relaxed_in": "r²SCAN", "starting_structure": "a calculated one from the Alexandria database"}, "ground_state": {"method": "r²SCAN", "program": "dft", "energy_above_hull_meV_per_atom": 35}, "notes_on_the_results": {"notes": ["By their coarse meshes of k-points, the list's energies can be several meV off.", "The magnetic order is undecided, since the lowest states are too close to rank with confidence. One of them has a net moment of 0.6 μB per formula unit, and the values are for another. Spins are parallel out to 2.53 Å, and opposed in all of the Ti4–Ti4 pairs at 2.66 Å and in all of the Ti5–Ti5 pairs at 2.67 Å. That leaves out the Ti atoms with smaller moments.", "This is the lowest state found from 42 collinear starts. The list's distances and energies, per magnetic atom, are from rougher runs with fewer k-points, on the structure relaxed from parallel spins. With the two compared states relaxed and with the full k-points, this state lies 8.5 meV per magnetic atom below the state that parallel spins led to. Some spins of a parallel start turned over by themselves, so there is no relaxed parallel state to compare with. One of the rougher runs did end with its spins parallel (0.4 μB on only 1/6 of the Ti), at +17.9 on the list's scale. The list leaves out further states, from −0.5 up. The atoms that count as magnetic here are half of the Ti."]}}